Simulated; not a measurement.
{"formula": "RbF", "space_group": "Fm-3m", "property": "the elastic constants, and the bulk, shear and Young's moduli, in a hybrid", "method": {"name": "small strains in a hybrid, starting from the crystal as relaxed in B3LYP", "program": "dft", "run_in": "B3LYP", "as_run": ["The DFT code strained the relaxed crystal in B3LYP. Its stresses are corrected for a coarse k-mesh by runs of r²SCAN."], "in_general": "The crystal is strained slightly along each independent direction, in the hybrid that relaxed it and its own magnetic order. Each cell's atoms are relaxed on a coarse k-mesh, and r²SCAN's change of stress on a fine one corrects for that, except in a magnetic or correlated insulator, or where a strain nearly closes r²SCAN's gap. The moduli are Hill's means at 0 K. The DFT code relaxes the crystal and each strained cell's atoms, and gives the stresses. Our own scripts combine them and fit the constants."}, "notes": ["The DFT code strained the relaxed crystal in B3LYP. Its stresses are corrected for a coarse k-mesh by runs of r²SCAN."], "structure": {"cell": {"a": 5.736}, "sites": [["Rb", "4a", 0, 0, 0], ["F", "4b", 0.5, 0.5, 0.5]], "relaxed_in": "B3LYP", "starting_structure": "a measured one from the Crystallography Open Database"}, "values": {"bulk_modulus_in_GPa": 26, "shear_modulus_in_GPa": 14, "Young's_modulus_in_GPa": 35}, "notes_on_the_results": {"notes": ["Elastic constants in GPa (atoms relaxed under strains of about 1%): C₁₁ = 51.4, C₁₂ = 13.1, C₄₄ = 11.2.", "A polycrystal, by Hill's mean: bulk modulus 25.9 GPa, shear modulus 13.9 GPa, Young's modulus 35.4 GPa, Poisson's ratio 0.27.", "Held at the hybrid's lattice and not its own, and with its atoms relaxed, r²SCAN gives a bulk modulus of 23.0 GPa and a shear modulus of 12.9 GPa."]}, "run_times": {"this_calculation": ["r²SCAN relaxation in a fixed cell for the elastic constants, 3 runs (2 atoms, 7×7×7 k-mesh, 1 step): 2 to 4 s each on 4 vCPUs (AMD EPYC), summing to 10 s.", "B3LYP relaxation in a fixed cell for the elastic constants, 2 runs (2 atoms, 4×4×4 k-mesh, 1 step): 2 to 5 s each on 16 vCPUs (AMD EPYC).", "r²SCAN single point for the elastic constants, 4 runs (2 atoms): from 1 s (4×4×4 k-mesh) to 2 s (7×7×7 k-mesh) on 4 vCPUs (AMD EPYC), summing to 6 s.", "Together these used 2.9 vCPU-minutes."]}}